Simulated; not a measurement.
{"material": "amorphous SiO₂/largely crystalline HfO₂ with an oxide layer of 75% P and 25% Zr", "family": "dipole layers between amorphous silica and largely crystalline hafnia", "design": {"dopant": "Zr", "codopant": "P", "share": 75}, "added_cations_1e14_per_cm2": {"P": 5.44, "Zr": 1.81}, "method": "Learned potentials made this structure. NEP89 quenched the two films, and PET-MAD relaxed them, and then, with every mass set to 25 u, melted the middle of the stack at 5000 K, held it at 3200 K for 4.5 ps, cooled it to 1400 K in 9 ps and then to 100 K, and relaxed it. r²SCAN at 500 eV (PAW, Γ point, dipole correction) then relaxed it for up to 12 steps, towards 0.12 eV/Å. Atoms tagged 0 stayed where the potentials put them, and those tagged 2 moved as one body. The undoped stacks' and crystalline oxides' values were calculated beforehand in the DFT code, with the same PAW files. A threshold shift is the vacuum step of a blank, which is the same stack with a layer of HfO₂, less this stack's. In trials with P alone, no chain of bonds joined the silica to the hafnia in 3 of 16 cells. The shift of such a cell is that of two separate faces with the oxide between them, and not of a bonded gate stack.", "check_against_measurements": "This method missed its check: for six elements, differences between mean shifts were 0.32 V off, where 0.25 was allowed and predicting no change gives 0.44. That supports a large change's direction, and not its size. The other quantities are unchecked. No measured shift was compared for P. No measured shift was compared for Zr.", "limits": "There is no silicon channel, gate metal or fixed charge, and the layer was put at the interface by hand. The potentials have no explicit long-range electrostatics. PET-MAD's energies favour large dipoles more than r²SCAN's do, so it probably exaggerates differences between layers. The slab's free faces can set its gap. The melt's height is fixed by an assumed volume for each oxide, which the added thickness mostly repeats.", "note": "This is one small glass. Its step scatters from glass to glass by 0.6 to 1.2 V, depending on the layer, so only the mean of many is a prediction. A state's shares are as the DFT code divides it among the atoms, and another division would give other shares.", "zero_of_the_shifts": "The blank only adds HfO₂ to HfO₂, which should shift nothing, yet its vacuum step lies 0.26 ± 0.05 V from that of the stack with no layer, for an unknown cause. So the zero of these shifts is unsure by about that much, and those from the blank were mostly more negative than the measured ones.", "threshold_shift_of_all_cells_V": {"mean": -0.471, "standard_error": 0.108, "cells": 128, "mean_from_the_stack_with_no_layer": -0.206}, "r2SCAN": {"vacuum_step_hafnia_less_silica_eV": -0.379, "slab_gap_eV": 4.404, "highest_filled_state_shares": {"O": 0.96, "Si": 0.0, "Hf": 0.04, "P": 0.0, "Zr": 0.0}, "lowest_empty_state_shares": {"O": 0.38, "Si": 0.0, "Hf": 0.6, "P": 0.01, "Zr": 0.02}, "threshold_shift_V": -1.214, "largest_force_left_eV_per_angstrom": 0.106, "dopants": {"P": {"effective_coordination_number": 3.93, "oxygen_bond_angstrom": 1.538, "share_of_its_oxygens_on_Si": 0.17, "share_of_its_oxygens_on_Hf": 0.52}, "Zr": {"effective_coordination_number": 4.77, "oxygen_bond_angstrom": 2.047, "share_of_its_oxygens_on_Si": 0.0, "share_of_its_oxygens_on_Hf": 0.45}}, "Si_O_Si_bridges": 46, "oxygens_on_one_Si": 4, "O_O_bonds": 0}, "structure_from_the_learned_potentials": {"cell_angstrom": [10.5, 10.5, 30.0], "elements": "O O O Si O O Si O O Si Si Si O O Si Si O Si O Si O Si Si Si O O Si O Si O O O Si Si O O Si O O Si O O Si O O O O O O O O O O Si O Si Si O O Si O O O O O O O O Si O O O O O O O Hf Hf Hf Hf Hf Hf O Hf O Hf O O O O Hf O Hf O O O Hf O O Hf O O O O O O Hf Hf O O O O Hf Hf O O O O O O O O O O Hf O O O O O Hf Hf Hf Hf O Hf O Hf O O O O O Hf O O O O P Zr O P P O O Zr O O P O O P O O O P O O O O O", "tags": "100100001000001110111101111100100010100001000010111100110001100001110101211222212111111212221122221122111111212121212111212221212211222212121221111111111111111111111111111", "positions_angstrom": [[1.319, 10.277, 12.766], [1.394, 6.51, 7.394], [8.62, 4.161, 5.137], [0.967, 6.875, 10.8], [8.257, 10.079, 8.677], [5.277, 7.773, 5.609], [3.845, 8.242, 6.177], [9.301, 0.424, 6.575], [4.895, 8.371, 10.137], [4.896, 7.31, 8.887], [1.675, 0.043, 8.762], [8.517, 4.153, 8.265], [9.757, 8.275, 7.308], [2.667, 0.768, 7.726], [8.485, 9.987, 10.305], [6.9, 2.114, 11.039], [5.542, 1.892, 11.884], [6.628, 7.547, 6.463], [4.438, 5.894, 9.572], [2.879, 0.198, 13.004], [3.985, 2.157, 9.838], [7.434, 7.744, 12.244], [4.367, 3.67, 6.18], [4.534, 8.231, 11.735], [10.043, 9.918, 10.758], [0.056, 6.747, 12.139], [8.283, 4.777, 11.318], [1.677, 8.286, 11.07], [2.022, 5.938, 6.012], [6.277, 7.185, 8.03], [7.892, 8.625, 10.969], [3.202, 4.806, 6.045], [3.911, 0.792, 6.715], [8.727, 9.536, 7.226], [6.524, 2.52, 9.505], [3.847, 7.892, 7.781], [1.054, 9.768, 11.266], [3.892, 2.138, 5.757], [4.679, 3.568, 7.769], [0.535, 7.675, 8.115], [0.061, 2.708, 6.306], [7.527, 3.426, 11.726], [7.195, 4.681, 5.807], [7.486, 8.92, 6.395], [1.434, 8.998, 8.359], [0.747, 5.16, 5.295], [8.113, 8.264, 13.663], [3.81, 9.864, 5.934], [0.014, 7.049, 9.515], [7.815, 0.787, 11.009], [5.902, 8.064, 12.555], [3.078, 1.684, 12.388], [7.202, 4.192, 7.345], [10.064, 4.243, 5.956], [7.673, 6.166, 11.904], [3.574, 5.556, 10.931], [5.148, 2.332, 8.698], [7.341, 6.294, 5.746], [0.371, 0.977, 8.561], [4.093, 2.483, 11.425], [2.035, 0.152, 10.314], [2.702, 7.331, 5.422], [9.688, 4.899, 7.408], [8.979, 2.593, 8.382], [5.714, 4.137, 5.329], [1.981, 5.645, 10.578], [3.944, 4.108, 11.548], [8.384, 4.858, 9.712], [9.943, 1.676, 7.43], [3.81, 6.787, 11.962], [5.21, 1.019, 7.711], [3.825, 9.552, 12.347], [10.018, 0.803, 24.863], [3.11, 0.224, 14.6], [0.924, 7.946, 18.712], [1.269, 3.196, 22.847], [3.021, 4.613, 23.328], [1.268, 1.95, 24.435], [8.274, 7.195, 24.438], [10.361, 5.939, 19.138], [6.52, 4.614, 23.328], [8.381, 3.442, 20.495], [1.76, 5.328, 19.549], [6.202, 5.744, 19.507], [1.489, 7.289, 15.574], [8.08, 0.258, 20.418], [10.322, 7.178, 20.824], [8.28, 8.444, 22.856], [8.314, 5.802, 19.751], [1.27, 5.724, 23.048], [10.021, 9.859, 23.341], [1.272, 8.445, 22.855], [1.297, 3.513, 20.658], [6.378, 7.108, 20.932], [10.024, 8.491, 24.818], [3.02, 8.493, 24.811], [8.27, 1.948, 24.433], [3.018, 3.246, 24.803], [4.356, 6.788, 19.423], [0.377, 8.231, 16.775], [10.019, 3.244, 24.808], [4.769, 0.475, 23.044], [2.133, 4.605, 16.911], [6.928, 9.655, 15.544], [6.467, 4.4, 21.11], [1.831, 10.434, 19.166], [3.358, 5.307, 18.306], [0.834, 5.387, 15.61], [4.772, 5.728, 23.04], [4.705, 5.911, 16.658], [6.517, 3.244, 24.799], [3.018, 9.182, 21.158], [3.018, 9.861, 23.337], [4.871, 8.528, 20.588], [3.025, 6.05, 24.856], [6.762, 1.921, 20.833], [8.272, 0.471, 23.049], [10.059, 4.428, 21.274], [7.506, 3.211, 18.532], [10.224, 3.87, 18.903], [3.019, 0.805, 24.859], [7.256, 0.645, 18.538], [1.268, 0.473, 23.05], [4.767, 3.201, 22.845], [6.519, 9.862, 23.336], [6.546, 9.676, 21.291], [6.521, 6.051, 24.856], [9.955, 9.81, 21.24], [8.276, 3.196, 22.847], [8.272, 5.724, 23.044], [8.359, 7.688, 20.898], [4.976, 2.91, 20.757], [4.768, 1.951, 24.429], [4.773, 7.197, 24.434], [10.02, 6.049, 24.86], [10.021, 4.611, 23.333], [9.738, 4.49, 12.044], [1.272, 7.196, 24.439], [5.206, 9.502, 18.947], [6.522, 8.493, 24.808], [9.38, 1.787, 20.345], [4.771, 8.45, 22.852], [6.517, 0.804, 24.857], [1.09, 8.851, 20.543], [1.778, 1.817, 16.052], [10.204, 3.773, 15.898], [1.25, 4.96, 13.542], [4.952, 8.381, 16.598], [7.706, 8.417, 15.171], [5.606, 10.279, 17.232], [8.366, 8.938, 19.469], [10.408, 5.479, 13.055], [7.565, 1.93, 17.67], [4.825, 4.17, 19.066], [6.456, 1.778, 16.643], [0.294, 2.698, 17.285], [1.972, 1.589, 21.021], [1.944, 2.456, 18.811], [2.49, 1.216, 19.631], [3.723, 0.459, 16.913], [9.596, 5.86, 14.253], [2.486, 0.486, 16.016], [9.003, 8.396, 15.948], [6.757, 7.133, 15.427], [6.653, 6.885, 17.85], [5.693, 7.067, 16.67], [1.459, 9.916, 16.353], [9.007, 1.693, 17.187], [3.16, 4.041, 21.228], [10.207, 6.273, 17.182], [4.027, 1.368, 19.687]]}, "structure_after_r2SCAN": {"cell_angstrom": [10.5, 10.5, 30.0], "elements": "O O O Si O O Si O O Si Si Si O O Si Si O Si O Si O Si Si Si O O Si O Si O O O Si Si O O Si O O Si O O Si O O O O O O O O O O Si O Si Si O O Si O O O O O O O O Si O O O O O O O Hf Hf Hf Hf Hf Hf O Hf O Hf O O O O Hf O Hf O O O Hf O O Hf O O O O O O Hf Hf O O O O Hf Hf O O O O O O O O O O Hf O O O O O Hf Hf Hf Hf O Hf O Hf O O O O O Hf O O O O P Zr O P P O O Zr O O P O O P O O O P O O O O O", "tags": "100100001000001110111101111100100010100001000010111100110001100001110101211222212111111212221122221122111111212121212111212221212211222212121221111111111111111111111111111", "positions_angstrom": [[1.45, 10.266, 12.783], [1.394, 6.51, 7.394], [8.62, 4.161, 5.137], [1.005, 6.894, 10.816], [8.257, 10.079, 8.677], [5.277, 7.773, 5.609], [3.845, 8.242, 6.177], [9.301, 0.424, 6.575], [5.003, 8.356, 10.123], [4.896, 7.31, 8.887], [1.675, 0.043, 8.762], [8.517, 4.153, 8.265], [9.757, 8.275, 7.308], [2.667, 0.768, 7.726], [8.53, 9.973, 10.303], [6.952, 2.109, 11.014], [5.61, 1.935, 11.883], [6.628, 7.547, 6.463], [4.452, 5.892, 9.559], [3.03, 0.133, 12.98], [4.012, 2.15, 9.861], [7.574, 7.701, 12.226], [4.367, 3.67, 6.18], [4.681, 8.212, 11.722], [10.085, 9.964, 10.789], [0.149, 6.709, 12.183], [8.399, 4.746, 11.314], [1.7, 8.308, 11.073], [2.022, 5.938, 6.012], [6.277, 7.185, 8.03], [7.997, 8.575, 10.933], [3.202, 4.806, 6.045], [3.911, 0.792, 6.715], [8.727, 9.536, 7.226], [6.538, 2.527, 9.488], [3.847, 7.892, 7.781], [1.101, 9.796, 11.287], [3.892, 2.138, 5.757], [4.679, 3.568, 7.769], [0.535, 7.675, 8.115], [0.061, 2.708, 6.306], [7.656, 3.383, 11.69], [7.195, 4.681, 5.807], [7.486, 8.92, 6.395], [1.434, 8.998, 8.359], [0.747, 5.16, 5.295], [8.386, 8.164, 13.584], [3.81, 9.864, 5.934], [0.041, 7.055, 9.53], [7.822, 0.756, 10.989], [6.05, 8.063, 12.559], [3.186, 1.66, 12.451], [7.202, 4.192, 7.345], [10.064, 4.243, 5.956], [7.77, 6.117, 11.909], [3.619, 5.563, 10.94], [5.148, 2.332, 8.698], [7.341, 6.294, 5.746], [0.371, 0.977, 8.561], [4.146, 2.487, 11.449], [2.054, 0.174, 10.304], [2.702, 7.331, 5.422], [9.688, 4.899, 7.408], [8.979, 2.593, 8.382], [5.714, 4.137, 5.329], [2.037, 5.684, 10.574], [3.981, 4.11, 11.548], [8.426, 4.864, 9.704], [9.943, 1.676, 7.43], [3.929, 6.788, 11.961], [5.21, 1.019, 7.711], [3.953, 9.564, 12.192], [10.699, 0.266, 24.812], [3.43, -0.107, 14.521], [1.57, 7.486, 18.636], [1.95, 2.659, 22.797], [3.703, 4.076, 23.278], [1.95, 1.414, 24.384], [8.956, 6.658, 24.388], [11.0, 5.518, 19.064], [7.202, 4.077, 23.277], [9.036, 2.961, 20.468], [2.402, 4.848, 19.505], [6.875, 5.238, 19.412], [1.891, 7.053, 15.482], [8.723, -0.212, 20.295], [10.953, 6.712, 20.75], [8.961, 7.908, 22.805], [8.964, 5.359, 19.677], [1.952, 5.187, 22.997], [10.703, 9.322, 23.29], [1.954, 7.908, 22.804], [1.967, 3.04, 20.606], [7.029, 6.597, 20.825], [10.706, 7.955, 24.767], [3.701, 7.956, 24.76], [8.951, 1.411, 24.382], [3.7, 2.709, 24.753], [4.985, 6.34, 19.331], [0.832, 7.915, 16.771], [10.7, 2.707, 24.758], [5.451, -0.062, 22.994], [2.597, 4.353, 16.834], [7.389, 9.383, 15.611], [7.111, 3.899, 21.036], [2.494, 9.939, 19.119], [3.969, 4.91, 18.227], [1.286, 5.118, 15.537], [5.453, 5.191, 22.989], [5.225, 5.549, 16.524], [7.199, 2.708, 24.748], [3.684, 8.67, 21.109], [3.7, 9.325, 23.287], [5.527, 8.014, 20.547], [3.706, 5.514, 24.806], [7.389, 1.396, 20.771], [8.954, -0.066, 22.998], [10.726, 3.917, 21.22], [8.066, 2.824, 18.541], [10.801, 3.468, 18.816], [3.701, 0.268, 24.809], [7.904, 0.235, 18.427], [1.949, -0.064, 23.0], [5.449, 2.664, 22.794], [7.201, 9.325, 23.286], [7.316, 9.087, 21.232], [7.203, 5.514, 24.805], [10.596, 9.306, 21.17], [8.957, 2.659, 22.796], [8.954, 5.187, 22.994], [8.985, 7.267, 20.809], [5.619, 2.44, 20.685], [5.45, 1.414, 24.378], [5.454, 6.66, 24.384], [10.702, 5.512, 24.81], [10.703, 4.074, 23.282], [9.871, 4.459, 11.994], [1.953, 6.659, 24.389], [5.854, 9.123, 18.994], [7.204, 7.956, 24.758], [10.02, 1.311, 20.219], [5.452, 7.913, 22.802], [7.199, 0.268, 24.807], [1.745, 8.368, 20.487], [2.351, 1.553, 16.001], [10.756, 3.439, 15.732], [1.48, 4.867, 13.378], [5.497, 8.005, 16.7], [8.15, 8.17, 15.134], [6.105, 9.941, 17.273], [9.052, 8.476, 19.316], [10.593, 5.384, 13.042], [8.102, 1.58, 17.618], [5.413, 3.738, 18.98], [6.905, 1.469, 16.691], [0.826, 2.395, 17.166], [2.646, 1.104, 20.951], [2.486, 1.973, 18.742], [3.108, 0.755, 19.539], [4.206, 0.039, 16.813], [9.86, 5.649, 14.31], [2.936, 0.163, 15.982], [9.494, 8.113, 15.811], [7.23, 6.864, 15.342], [7.239, 6.378, 17.732], [6.228, 6.687, 16.626], [1.847, 9.674, 16.378], [9.509, 1.43, 17.031], [3.833, 3.542, 21.179], [10.69, 5.942, 17.118], [4.645, 0.958, 19.524]]}, "run_times": ["melt and quench of 2 cells with the learned potential PET-MAD, 64 runs (171 atoms): 2,041 to 5,690 s each on 4 vCPUs (AMD EPYC, Intel Xeon).", "r²SCAN relaxation, 128 runs (171 atoms): 149 to 889 s each on 16 vCPUs (AMD EPYC, Intel Xeon).", "HSE06 single point, 4 runs (171 atoms): 454 to 640 s each on 16 vCPUs (AMD EPYC, Intel Xeon)."]}